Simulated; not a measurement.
{"formula": "Ba2Au2Ge", "space_group": "C2/m", "property": "plasma frequency and Fermi velocity", "method": {"name": "r²SCAN", "program": "The DFT code and BoltzTraP2 26.3.1", "known_error": "In our tests on 28 metals, its plasma frequencies missed the measured ones by 13% in the median and were mostly too high, most of all in the magnets Fe and FeSn, at 1.7 and 2.6 times the measured."}, "notes": ["BoltzTraP2 interpolated the bands from 481 irreducible k-points. The sums over the Fermi surface are at 300 K, without spin–orbit coupling. The plasma frequency is Drude's, unscreened. All electrons are taken to have one mean free path λ, which isn't calculated. Correlations that make electrons heavier are left out."], "values": {"plasma_frequency_eV": 2.08, "rms_fermi_velocity_1e5_m_per_s": 3.82, "resistivity_times_mean_free_path_1e-16_ohm_m2": 46.4, "lowest_plasma_frequency_eV": 1.04, "highest_plasma_frequency_eV": 2.87, "resistivity_times_mean_free_path_along_best_axis_1e-16_ohm_m2": 25.2, "resistivity_times_mean_free_path_along_worst_axis_1e-16_ohm_m2": 159}, "structure": {"cell": {"a": 12.234, "b": 4.536, "c": 12.269, "beta": 115.02}, "sites": [["Ba", "4i", 0.0941, 0, 0.3978], ["Ba", "4i", 0.2998, 0, 0.8659], ["Au", "4i", 0.0335, 0, 0.903], ["Au", "4i", 0.3722, 0, 0.3729], ["Ge", "4i", 0.4375, 0, 0.1793]], "relaxed_in": "r²SCAN", "starting_structure": "a calculated one from the Alexandria database"}, "ground_state": {"method": "r²SCAN", "program": "dft", "energy_above_hull_meV_per_atom": 46, "magnetic_order": "none"}, "notes_on_the_results": {"notes": ["The plasma frequency is 2.87 eV along b, 1.92 at 5° from c and 1.04 at 5° from the normal to the bc plane, with a root mean square of 2.08. On their own k-mesh, these sums have 0.35 states per eV and atom at the Fermi level.", "The resistivity times λ is 25.2 × 10⁻¹⁶ Ω m² along b, 53.8 at 4° from c and 159 at 4° from the normal to the bc plane, with a harmonic mean of 46.4."]}, "run_times": {"this_property": ["r²SCAN single point with band energies, 5 runs (10 atoms, 180 k-points): from 13 s (bands at 69 k-points) to 35 s (bands at 320 k-points) on 16 vCPUs (AMD EPYC), summing to 2.3 min.", "BoltzTraP2, band interpolation and Boltzmann transport, 3 runs (10 atoms, 6 bands): from 3 s (69 irreducible k-points) to 3 s (481 irreducible k-points) on 4 vCPUs (AMD EPYC), summing to 9 s.", "Together these used 38 vCPU-minutes."]}}